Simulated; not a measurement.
{"formula": "AgAuSe", "space_group": "C2/m", "property": "optical response and colour of a metal", "method": {"name": "r²SCAN", "program": "dft", "known_error": "In our tests on 21 metals, its reflectance near 633 nm missed the measured one by 4 percentage points in the median, but by 19 to 28 in copper, TiN and AuAl₂, and in an earlier test by 38 in VN."}, "notes": ["The spectrum is that of independent particles, without local fields or spin–orbit coupling. The free electrons' damping isn't calculated, but taken as 0.1 eV. The transitions between bands are smeared by 0.1 eV, and their lifetimes, which would smooth peaks and dips, are left out.", "A reflectance is a flat surface's at normal incidence, and the colour is that of its mirror reflection in daylight. They and ε are means over polarisations. The film is free-standing and has that mean ε, and the sunlight is AM1.5G. The sphere is far smaller than the wavelength, and a value for a range is a mean over photon energy.", "r²SCAN puts the filled d bands of Ag and Au too high, so any transitions from them begin too low, in a true metal by some tenths of an eV.", "The remaining notes are on the crystal's structure and ground state.", "r²SCAN puts Cu's and Ag's filled d levels too high, so such a compound's gap is typically 0.6 to 1.1 eV too narrow, and can close."], "caution": "The crystal's structure or ground state is in some doubt; see the notes after the results.", "structure": {"cell": {"a": 7.725, "b": 6.711, "c": 5.434, "beta": 101.01}, "sites": [["Ag", "4i", 0.0539, 0, 0.2668], ["Au", "4e", 0.25, 0.25, 0], ["Se", "4i", 0.3005, 0, 0.6901]], "relaxed_in": "r²SCAN", "starting_structure": "a calculated one from the Alexandria database"}, "values": {"unscreened_plasma_energy_of_free_electrons_eV": null, "polarisation_of_plasmon_and_onset": "none, as they are those of the mean ε", "lowest_plasmon_eV": null, "interband_onset_eV": null, "reflectance_percent": {"450 nm": 36, "550 nm": 35, "633 nm": 36, "650 nm": 35}, "permittivity_at_633_nm": {"ε1": 14, "ε2": 5.7}, "interband_ε2": {"0.5 eV": 5.1, "0.75 eV": 3.3, "1 eV": 1.5, "1.25 eV": 1.1, "1.5 eV": 2.0, "2 eV": 6.4, "3 eV": 11, "5 eV": 8.8}, "colour_CIELAB": {"L*": 66, "a*": 3, "b*": -1, "C*": 3}, "sunlight_absorbed_by_an_opaque_piece_percent": 68, "daylight_through_a_10_nm_film_percent": 43, "width_of_hyperbolic_range_eV": 0.0, "absorption_of_a_small_sphere_in_water_um2_per_um3": {"400 to 700 nm": 7.6, "700 to 1350 nm": 1.3}, "mean_interband_ε2_from_800_to_2500_nm": 2.3}, "ground_state": {"method": "r²SCAN", "program": "dft", "energy_above_hull_meV_per_atom": 7, "magnetic_order": "none"}, "notes_on_the_results": {"notes": ["In this method it is a semimetal, whose few free carriers depend on how the Fermi level is smeared. Their plasma energy comes out about 1.3 eV (1.4 nearly perpendicular to the bc plane, 1.3 along b and 1.1 at 8° from c), which is too rough to count as a value, and the plasmon gets none either.", "Up to 8 eV, the mean ε₂ of the transitions between bands has a local peak of 11 at 3.0 eV. It is already over 1 at 0.3 eV, the lowest energy that is looked at, so no onset is given.", "At 633 nm, depending on the polarisation, the reflectance runs from 33 to 40%, a contrast of 7 points.", "The absorption of a small sphere of it in water has no strong, clear peak between 0.5 and 5 eV, but rises to 45 μm² per μm³ by 5 eV. The sphere's plasmon needs ε₁ near −3.5 and a small ε₂.", "From 6.46 eV to 8 eV, the highest that is looked at, ε₁ is negative for one polarisation and positive for another, and that is the widest of several such stretches. But to count as hyperbolic it has to be larger in size than ε₂ in both, and no such range is 0.05 eV wide. Within that stretch it comes nearest at 7.52 eV, where ε is −1.3 + 3.6i along b and 1.1 + 3.4i nearly perpendicular to the bc plane.", "The remaining notes are on the crystal's structure and ground state.", "Learned potentials relaxed some other structures of this formula and put them higher, and DFT didn't calculate them, so one may still be lower."]}, "run_times": {"this_property": ["r²SCAN single point with independent-particle optics (6 atoms, 500 k-points, 40 empty bands, k·p interpolation between the k-points): 99 min on 4 vCPUs (AMD EPYC)."]}}